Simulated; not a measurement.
{"property": "capture of carriers at a defect's level", "host": "β-Si₃N₄", "formula": "Si3N4", "space_group": "P6_3/m", "defect": "Mg on a site of Si next to an interstitial O", "symbol": "Mg_Si–O_i", "level": "(0/-1)", "method": "Every value is calculated by DFT, and not measured, in our plane-wave PAW DFT code. Each is under its method's name: the screened hybrid HSE06; DD-r²SCAN, which is r²SCAN with a share of 1/ε∞ = 0.248 of unscreened exact exchange; the middle-range hybrid HISS; or plain r²SCAN, whose gap is too narrow. The cell has 168 sites, on r²SCAN's lattice, with one mean-value k-point and smooth cutoffs centred on 510 eV (HSE06 and HISS) and 540 eV (DD-r²SCAN and r²SCAN). Each charge's start came from a search of many sites, shapes and spins in r²SCAN and HSE06, on an earlier build. HSE06 relaxed those starts. To find two states that a downhill path joins, one charge's structure is then given the other charge and relaxed. Each method relaxed both states at those spins, and followed each along the line through the minima, with closed shells kept unpolarised. Lower electronic states were searched for at both minima's structures, and not at the other points. The points take a looser SCF tolerance than the default, which moved a test's energy by under 0.2 meV. Where the carrier leaves its orbital on the defect, the difference of the two curves is extended as a straight line. Levels have Kumagai and Oba's correction (Phys. Rev. B 89, 195205), and count from that method's own band edges. The ions beyond the cell are added, as a second vibration that a point charge displaces, to the relaxation energies, Huang–Rhys factors, light, barriers and cross-sections. Cross-sections follow Alkauskas, Yan and Van de Walle (Phys. Rev. B 90, 075202), on each method's anharmonic curves. All take HSE06's electron–phonon coupling with the bands within 26 meV of the edge, uncorrected for the cell's charge, and a point charge's Sommerfeld factor at HSE06's harmonic mean mass. That analysis is by our own code. There is no spin–orbit coupling, dispersion term, vibrational entropy or narrowing of the gap by vibrations.", "lab_check": {"result": "This kind missed most of the marks that were set before it was compared with measurements. Only its levels passed. The figures are HSE06's, mostly for Si, Ge and GaN, and no gate oxide or silicon nitride was checked.", "levels": "Passed in HSE06 and DD-r²SCAN, and missed in the other two. 55 of 57 were found, and missed by 0.13 eV on average (10% of the gap), and by up to 0.67. DD-r²SCAN's missed by 0.13, HISS's by 0.18 and r²SCAN's by 0.28. Differences within a host missed by 0.14 eV, which is 90% of their mean size, though those over 0.2 eV had the right sign in 93% of pairs. The only three in oxides (Ga₂O₃ and ZnO) were all about 0.4 eV too shallow (34 to 71% of their depth). HSE06's gaps of GaN and AlN are 8% too narrow, and the other hybrids' 5 to 16% too wide. Oxides' gaps may be further off.", "relaxation_energies": "Missed. 20 were too large by 0.17 eV on average (53% of the measured mean), as an offset and not a factor, and the other hybrids' were larger still. In GaN about 0.07 eV of that comes from how the measured ones are defined. Changes within a host were good to 28%, and those over 0.1 eV had the right sign in 96% of pairs. Ten phonon energies were 37% too low, largely as they leave out the ions beyond the cell.", "light": "Missed. All 16 energies were too low, by 0.45 eV on average (17%; DD-r²SCAN's missed by 12% and HISS's by 11%) and by up to 1.3 in ZnO, though changes over 0.2 eV within a host all had the right sign. Ten widths in GaN were within 11% on average, but their order was unreliable.", "cross_sections": "Missed badly. 30 of 44 got a value. The 16 that release under three times their relaxation energy were off by a median factor of 10, and by up to 10⁵. The other 14 were off by a median factor of about 6,000, and by up to 10¹⁰ or more, nearly all too low, as were all 7 at attractive centres.", "barriers": "Missed. The cross-sections' own had a value for only 11, which missed by 0.02 eV on average, or as much as their size. Of the 16 classical barriers on the curves, 8 were under 0.1 eV, and the rest were 0.12 to 2.3 eV. So a high barrier or a small cross-section here doesn't show that the real capture is slow."}, "known_error": "A random sample, of 69 levels of 25 defects, was repeated in HSE06 in a cell about twice as large, at one k-point. In gaps over 2 eV the levels moved by 0.3% of the gap on average, the relaxation energies by 1.5% of their mean and the barriers by 5% of theirs. In narrower gaps those were 1.3%, 7% and 27%, the last mostly in a few cases. Cross-sections typically moved under twofold, but at worst by over 10⁵ (in Ge). By the later, fuller set of those repeats, about one in nine distances between the minima, and one in seven Huang–Rhys factors, moved by 10% or more. Searching 26 crossings in all coordinates changed their barriers by about 20% of their mean, and lowered 5 by over 0.1 eV. In a small cell, VASP's HSE06 repeated 172 sums of the two relaxation energies to 0.3% of their mean in the wider gaps, and to 0.5% in the narrower. In one more it ended in another electronic state, and was 55% higher. A barrier that rests on an extended curve is rough. Searching 61 defects again, with three times the random moves, found a lower state at 7 of their 183 stable charges (4%).", "definitions": "Q is the mass-weighted distance along the straight line from the higher charge's minimum (x = 0) to the lower's (x = 1). A charge's relaxation energy is its energy at the other's structure above its own minimum. Its phonon energy is from the cell's curvature along Q about that minimum, and its Huang–Rhys factor counts the phonons in its relaxation. A barrier on the curves is the least classical energy at which the two states meet, with the carrier at its band's edge. Tunnelling or a crossing off the line can make a real activation energy far lower, and a repulsive centre's field adds to it. Marcus's is (released − λ)²/4λ, for the mean relaxation energy λ, where the two are within twofold. A capture is inverted if it releases more than the final charge's relaxation energy. Light's energies are vertical ones, between the level and that band's edge. They're given where they lie in the gap and both charges keep the carrier on the defect, and don't show that it glows. A width is at half height, for a Gaussian. It takes one vibration along the line for all those in the cell, and so is narrower than they would give wherever soft and stiff ones both take part. A cross-section is for direct capture by many phonons alone, into one final structure, and is the coefficient over √(3kT/m), with the density-of-states mass. It leaves out capture through excited or hydrogen-like states, other vibrations, Auger capture and light, so a real one can be far larger. The carrier is taken to be in its band, though many oxides trap holes by themselves. A host's atom between the sites, with an empty site beside it, has sometimes just swung aside by about 1 Å, with its bonds whole. A small v is a vacancy.", "notes_with_values_in_HSE06_unless_they_name_another_method": ["Some of these results are doubtful; see the notes after them."], "band_gap_eV": {"HSE06": 5.77, "DD-r²SCAN": 6.95, "HISS": 6.62, "r²SCAN": 4.99}, "level_above_valence_band_eV": {"HSE06": 1.5, "DD-r²SCAN": 1.8, "HISS": 1.67, "r²SCAN": 1.11}, "distance_between_the_minima_u½Å": {"HSE06": 3.42, "DD-r²SCAN": 3.12, "HISS": 2.94, "r²SCAN": 3.67}, "longest_move_of_an_atom_Å": {"HSE06": 0.55, "DD-r²SCAN": 0.5, "HISS": 0.47, "r²SCAN": 0.61}, "part_of_each_relaxation_energy_from_ions_beyond_the_cell_eV": 0.21, "states": [{"charge": 0, "net_spin_μB": 0, "structure_in_HSE06": "One Mg lies between the sites, with 4 N at 1.93 to 2.34 Å and 1 O at 2.08 Å. One O lies 0.80 Å from a 4-fold site of Si, with 1 N at 1.21 Å and 1 Mg at 2.08 Å. Those two atoms are 2.08 Å apart.", "relaxation_energy_eV": {"HSE06": 1.27, "DD-r²SCAN": 1.26, "HISS": 1.32, "r²SCAN": 1.11}, "phonon_energy_meV": {"HSE06": 37, "DD-r²SCAN": 37, "HISS": 37, "r²SCAN": 36}, "Huang_Rhys_factor": {"HSE06": 30.0, "DD-r²SCAN": 30.0, "HISS": 32.0, "r²SCAN": 26.0}}, {"charge": -1, "net_spin_μB": 1, "structure_in_HSE06": "One Mg lies 0.93 Å from a 4-fold site of Si, with 3 N at 1.91 to 1.93 Å and 1 O at 1.95 Å. One O lies 0.93 Å from a 3-fold site of N, with 1 N at 1.27 Å and 1 Mg at 1.95 Å. Those two atoms are 1.95 Å apart.", "relaxation_energy_eV": {"HSE06": 1.08, "DD-r²SCAN": 1.15, "HISS": 1.25, "r²SCAN": 0.93}, "phonon_energy_meV": {"HSE06": 32, "DD-r²SCAN": 35, "HISS": 38, "r²SCAN": 29}, "Huang_Rhys_factor": {"HSE06": 29.0, "DD-r²SCAN": 29.0, "HISS": 29.0, "r²SCAN": 27.0}}], "electron_capture": {"reaction": "Mg_Si–O_i(0) + e⁻ → Mg_Si–O_i(-1)", "centre": "neutral", "energy_released_eV": {"HSE06": 4.27, "DD-r²SCAN": 5.16, "HISS": 4.96, "r²SCAN": 3.88}, "barrier_on_the_curves_eV": {"HSE06": "not found, as the level stops moving", "DD-r²SCAN": "not found, as the level stops moving", "HISS": "not found, as the level stops moving", "r²SCAN": "not found, as the level stops moving"}, "Marcus's_barrier_eV": {"HSE06": 2.04, "DD-r²SCAN": "over 2.5", "HISS": "over 2.5", "r²SCAN": 1.99}, "emitted_light_eV": {"HSE06": 3.19, "DD-r²SCAN": 4.01, "HISS": 3.71, "r²SCAN": 2.94}, "its_width_at_0_K_eV": {"HSE06": 0.45, "DD-r²SCAN": 0.48, "HISS": 0.5, "r²SCAN": 0.43}, "absorbed_light_that_frees_the_carrier_eV": {"HSE06": 5.54, "DD-r²SCAN": 6.41, "HISS": 6.28, "r²SCAN": 4.99}, "no_cross_section": "The curves give none."}, "hole_capture": {"reaction": "Mg_Si–O_i(-1) + h⁺ → Mg_Si–O_i(0)", "centre": "attractive", "energy_released_eV": {"HSE06": 1.5, "DD-r²SCAN": 1.8, "HISS": 1.67, "r²SCAN": 1.11}, "barrier_rests_on_an_extended_curve_in": "HSE06", "barrier_on_the_curves_eV": {"HSE06": 0.02, "HISS": 0.04, "r²SCAN": 0.0}, "Marcus's_barrier_eV": {"HSE06": 0.02, "DD-r²SCAN": 0.07, "HISS": 0.03, "r²SCAN": 0.0}, "emitted_light_eV": {"HSE06": 0.23, "DD-r²SCAN": 0.54, "HISS": 0.35}, "absorbed_light_that_frees_the_carrier_eV": {"HSE06": 2.58, "DD-r²SCAN": 2.95, "HISS": 2.91, "r²SCAN": 2.05}, "doubts_on_the_cross_section": "A value over 4.2e-14 cm² passes what s-wave scattering allows at 300 K, so it only shows that the capture is very fast.", "direct_multiphonon_cross_section_at_300_K_cm²": {"HSE06": 4.1e-14, "DD-r²SCAN": 5.5e-15, "HISS": 2e-14, "r²SCAN": 9.4e-14}, "its_range_among_the_hybrids_in_decades": 0.9, "in_HSE06": {"coupling_eV_per_u½Å": 0.011, "coupling_taken_at": "Mg_Si–O_i(0)", "Sommerfeld_factor_at_300_K": 21.0, "coefficient_at_300_K_cm³_per_s": 4.8e-07, "cross_section_cm²": {"150 K": 7.8e-14, "450 K": 2.9e-14}, "its_activation_energy_near_300_K_eV": -0.02}}, "agreement_between_methods": {"the_level_lies": {"in the gap's lower half": "HSE06, DD-r²SCAN, HISS and r²SCAN"}, "the_electron's_capture_is": {"inverted": "HSE06, DD-r²SCAN, HISS and r²SCAN"}, "the_hole's_capture_is": {"inverted": "HSE06, DD-r²SCAN, HISS and r²SCAN"}, "range_of_λ_among_the_hybrids_as_percent_of_its_mean": 9}, "atoms_in_HSE06": {"orbital_that_takes_the_carrier": "By Löwdin's projections at x = 0.4 and one k-point, which can make like atoms differ, it has 37% on O1 (mostly p), 34% on N1 (mostly p), 7% on N4 (mostly p) and 7% on N3 (mostly p), and 1% on the half of the atoms that is furthest from the defect.", "bonds_and_near_distances_that_change_most_Å_from_0_to_-1": ["N5–Mg1 2.339 → 2.561", "Mg1–O1 2.083 → 1.947", "Si2–N1 1.869 → 1.755", "Si1–N1 1.830 → 1.758", "N1–O1 1.212 → 1.274", "N4–Mg1 1.973 → 1.927"], "columns": "atom | place at x = 0, in Å from the defect's middle | move to x = 1, in Å | moments at x = 0 and 1, in μB | Bader charges likewise", "nearest_atoms": ["Mg1 | -0.94 0.45 0.00 | 0.35 -0.15 -0.04 | 0.00 0.01 | 1.71 1.71", "O1 | 0.94 -0.45 0.00 | 0.08 -0.27 -0.48 | 0.00 0.44 | -0.46 -0.66", "N1 | 1.75 -1.35 0.00 | 0.09 -0.19 0.03 | 0.00 0.36 | -0.74 -1.07", "N2 | -1.44 -1.42 0.00 | -0.02 0.01 0.01 | 0.00 0.00 | -2.38 -2.38", "N3 | 0.04 0.82 1.67 | 0.11 0.01 -0.01 | 0.00 0.01 | -2.25 -2.37", "N4 | 0.04 0.82 -1.67 | -0.11 0.10 -0.12 | 0.00 0.01 | -2.25 -2.37", "N5 | -0.89 2.79 0.00 | 0.02 0.06 0.00 | 0.00 0.00 | -2.41 -2.41", "Si1 | 3.40 -0.55 0.00 | -0.07 -0.04 0.03 | 0.00 0.02 | 3.17 3.19", "Si2 | 1.32 -3.17 0.00 | 0.04 -0.06 0.02 | 0.00 0.04 | 3.16 3.18"]}, "curves_in_HSE06": {"columns": "x | Q in u½Å | the cell's energy in eV above its own minimum, of Mg_Si–O_i(0) | of Mg_Si–O_i(-1). Brackets mark a point that the curve leaves out, as one charge's electrons are changing their state there or before it, and a dash one that wasn't obtained.", "points": ["-0.96 | -3.29 | 2.597 | 3.969", "-0.73 | -2.50 | 1.417 | 2.787", "-0.51 | -1.74 | 0.630 | 1.955", "-0.30 | -1.02 | 0.197 | 1.405", "0.00 | 0.00 | 0.000 | 0.878", "0.20 | 0.68 | 0.067 | 0.614", "0.40 | 1.37 | 0.238 | 0.386", "0.60 | 2.05 | 0.477 | 0.193", "0.80 | 2.73 | 0.757 | 0.054", "1.00 | 3.42 | 1.061 | 0.000", "1.33 | 4.55 | (1.593) | 0.180", "1.60 | 5.46 | (2.079) | 0.610", "1.89 | 6.47 | – | 1.384", "2.23 | 7.63 | – | 2.573"]}, "host_crystal": {"primitive_cell_Å": ["0.0000 0.0000 -2.9061", "3.8027 -6.5865 0.0000", "-7.6055 0.0000 0.0000"], "supercell_matrix": [[0, 2, 1], [0, 1, -1], [-4, -1, 0]], "nearest_image_Å": 13.2, "means_over_directions_in_r²SCAN": {"optical_permittivity": 4.02, "static_permittivity": 7.75, "mean_longitudinal_optical_phonon_meV": 130}, "masses_of_one_band_and_valley_in_HSE06": {"electron": {"density_of_states": 0.71, "harmonic_mean": 0.47}, "hole": {"density_of_states": 1.0, "harmonic_mean": 0.96}}}, "notes_on_the_results": {"notes_with_values_in_HSE06_unless_they_name_another_method": ["In Mg_Si–O_i(0), Mg has left its site.", "The search for starts, in HSE06 or r²SCAN, met a state well under its own lowest Mg_Si–O_i(0), at this charge or another, in which the host had rearranged further or another defect had formed. That state wasn't taken as a start.", "In the search for starts Mg_Si–O_i(0) had another spin within 0.1 eV, so its spin is undecided.", "At the other charge's structure Mg_Si–O_i(0) has a lower electronic state than the one whose values are given: by 0.11 eV in DD-r²SCAN (net spin 2 μB), 0.10 eV in HISS (net spin 0 μB) and 0.06 eV in r²SCAN (net spin 0.8 μB).", "This Mg_Si–O_i(-1) lies 0.64 eV above the lowest that was found at that charge, and so is metastable. The level between the two charges' lowest states is at 0.86 eV from the valence band's edge.", "In HSE06, DD-r²SCAN, HISS and r²SCAN the level stops moving along the line before it reaches the conduction band. An excited state, which an extended curve may follow, or other motions could still take it there, so this doesn't show that electrons are captured slowly.", "In r²SCAN an atom moves by over 0.6 Å, so one straight vibration describes the change only roughly."]}, "run_times": ["HSE06 relaxation and search for lower electronic states in our DFT code, 4 runs (169 atoms): 20 to 35 s each on one H100.", "HSE06 in our DFT code: both charges' relaxations, the points of both curves, and the searches for lower electronic states (169 atoms): 191 s on one H100.", "HSE06 relaxation of the perfect supercell, and band edges in the primitive cell, in our DFT code (168 atoms): 12 s on one H200.", "HSE06 electron–phonon couplings with the band edges in our DFT code (169 atoms): 124 s on one H100.", "DD-r²SCAN in our DFT code: both charges' relaxations, the points of both curves, and the searches for lower electronic states (169 atoms): 234 s on one H100.", "DD-r²SCAN relaxation of the perfect supercell, and band edges in the primitive cell, in our DFT code (168 atoms): 16 s on one H200.", "HISS in our DFT code: both charges' relaxations, the points of both curves, and the searches for lower electronic states (169 atoms): 215 s on one H100.", "HISS relaxation of the perfect supercell, and band edges in the primitive cell, in our DFT code (168 atoms): 27 s on one H200.", "r²SCAN in our DFT code: both charges' relaxations, the points of both curves, and the searches for lower electronic states (169 atoms): 905 s on 32 vCPUs (AMD EPYC 9755).", "r²SCAN relaxation of the perfect supercell, and band edges in the primitive cell, in our DFT code (168 atoms): 9 s on 32 vCPUs (AMD EPYC)."]}